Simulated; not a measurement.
{"formula": "BaBiCuSe3", "space_group": "P2_1/m", "property": "refractive index and optical absorption", "method": {"name": "r²SCAN with spin–orbit coupling, by independent particles, with the shift that would give HSE06's gap without the coupling, and without excitons, local fields or phonons", "program": "dft", "known_error": "In our tests it missed 15 measured gaps of compounds of Tl, Pb or Bi by 0.4 eV on average, mostly too low, and eight refractive indices were 4% too high."}, "notes": ["Each transition is smeared by 0.1 eV, which limits how well an onset is placed.", "The remaining notes are on the crystal's structure and ground state.", "The ground state's two gaps alone don't show whether spin–orbit coupling has inverted the bands.", "r²SCAN+rVV10 puts Cu's and Ag's filled d levels too high, so such a compound's gap is typically 0.6 to 1.1 eV too narrow, and can close.", "With spin–orbit coupling a gap in r²SCAN+rVV10 is usually too narrow, unless the bands are inverted, so it needn't be nearer the real one than the gap without."], "caution": "Some of these results are doubtful; see the notes after them.", "structure": {"cell": {"a": 8.942, "b": 4.189, "c": 9.164, "beta": 104.28}, "sites": [["Ba", "2e", 0.1844, 0.25, 0.2452], ["Bi", "2e", 0.6685, 0.25, 0.1574], ["Cu", "2e", 0.0721, 0.25, 0.5795], ["Se", "2e", 0.1084, 0.25, 0.8645], ["Se", "2e", 0.5568, 0.25, 0.8248], ["Se", "2e", 0.7912, 0.25, 0.4789]], "relaxed_in": "r²SCAN+rVV10", "starting_structure": "a calculated one from the Alexandria database"}, "values": {"refractive_index_at_long_wavelengths": 3.06, "electronic_permittivity": 9.35, "refractive_index_at_589_nm": 3.54, "refractive_index_at_589_nm_by_polarisation": {"at 32° from a": 3.34, "at 46° from c": 3.58, "along b": 3.7}, "birefringence_at_long_wavelengths": 0.237, "birefringence_at_589_nm": 0.359, "abbe_number": null, "onset_of_direct_absorption_at_1_per_μm_eV": 1.22, "onset_above_band_gap_eV": 0.27, "onset_of_direct_absorption_at_10_per_μm_eV": 2.22, "direct_absorption_at_589_nm_per_μm": 8.3, "efficiency_of_an_ideal_solar_cell_0.5_μm_thick_by_direct_absorption_percent": 24.3}, "ground_state": {"method": "r²SCAN+rVV10", "program": "dft", "energy_above_hull_meV_per_atom": 14, "magnetic_order": "none"}, "notes_on_the_results": {"notes": ["Every transition is moved up by 0.63 eV, which without the coupling would make the least direct gap 1.55 eV, as in HSE06. The coupling narrows r²SCAN's least direct gap by 0.56 eV, to 0.37 eV, which the shift makes 1.00 eV. It narrows r²SCAN's band gap by 0.56 eV, and the same change turns the 1.51 eV in HSE06 into 0.95 eV.", "Some polarisation reaches 1 per μm at 1.16 eV, and at 1.54 eV all of them do, a spread of 0.38 eV. The first polarisation lies along b and the last at 29° from a, 90° apart.", "Up to 8 eV, the mean ε₂, smoothed, has peaks of 12 at 4.5 eV and 11 at 5.4 eV.", "Light of 589 nm lies above the direct gap, so the index there is the real part of a complex one, which we haven't tested and which can change fast with the wavelength. The mean index rises by 0.2080 from 656 to 486 nm, for an Abbe number of 12.2, which doesn't count, since the crystal absorbs at or near those wavelengths.", "Sunlight (AM1.5G) offers 51.0 mA/cm² above the band gap of 0.95 eV, of which a film 500 nm thick on a mirror, with no reflection at its front, absorbs 40.3. With only the radiative loss of a perfect absorber with that gap, a film's efficiency would be 24.3%. That is as uncertain as the absorption near the edge.", "Without the coupling, by the same functional and shift, absorption would reach 1 per μm at 2.14 eV, which is 0.63 eV above its band gap of 1.51 eV; the spread between polarisations would be 0.27 eV; at 589 nm the absorption would be 0.70 per μm and the index 3.30; a film's efficiency would be 15.6%.", "The shift exceeds the unshifted direct gap with the coupling, so the strength of the absorption near the edge is uncertain.", "The remaining notes are on the crystal's structure and ground state.", "The crystal lies 14 meV per atom above another structure of this formula, one built by analogy with a form of BaLaCuSe₃, in space group Pnma."]}, "run_times": {"this_property": ["r²SCAN single point, 2 runs (12 atoms): 12 s (30 k-points) and 31 s (120 k-points) on 4 vCPUs (AMD EPYC).", "r²SCAN single point with band energies, 2 runs (12 atoms, 72 k-points): 11 s (bands at 44 k-points) and 27 s (bands at 142 k-points) on 16 vCPUs (AMD EPYC).", "r²SCAN single point with band energies (12 atoms, 72 k-points, bands at 11 k-points): 25 s on 4 vCPUs (AMD EPYC).", "HSE06 single point with band energies (12 atoms, 48 k-points, bands at 3 k-points): 29 s on 16 vCPUs (AMD EPYC).", "r²SCAN+SOC single point with band energies (12 atoms, 48 k-points, with a search for the band edges over many further k-points): 28 s on 16 vCPUs (AMD EPYC).", "r²SCAN+SOC ground state and band symmetries (12 atoms, 96 k-points): 2.4 min on 16 vCPUs (AMD EPYC).", "r²SCAN+SOC single point with independent-particle optics (12 atoms, 80 k-points, 640-point k-mesh for the optics, 140 empty bands): 59 min on 16 vCPUs (AMD EPYC).", "r²SCAN single point with independent-particle optics (12 atoms, 80 k-points, 640-point k-mesh for the optics, 70 empty bands): 2.4 min on 16 vCPUs (AMD EPYC).", "r²SCAN single point with independent-particle optics (12 atoms, 100 k-points, 70 empty bands): 14 min on 4 vCPUs (AMD EPYC).", "Together these used 18 vCPU-hours."]}}